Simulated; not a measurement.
{"formula": "Ti2CrIr2PdAl2", "space_group": "P-4m2", "property": "Mössbauer parameters", "of": {"nucleus": "193Ir"}, "method": {"name": "r²SCAN", "program": "dft", "known_error": "These runs use the DFT code's usual PAW data, as the ground state did."}, "notes": ["The hyperfine field rests on the calculated magnetic order, leaves out its orbital and dipolar parts, which can be as large, and isn't given as a value. It has hardly been tested at this nucleus, and may be several times off.", "Spin–orbit coupling is left out, which can move the gradients at and beside Ir. In our tests it moved some heavy elements' by next to nothing, and Bi's in Bi₂Se₃ by over half.", "The gradients are those of the magnetic state, whose order, uneven filling of the orbitals or slight distortion can give a site a gradient or an asymmetry that the structure's symmetry forbids.", "The remaining notes are on the crystal's structure and ground state.", "r²SCAN puts the magnetic metals Cr, Fe and Co too low in energy beside many of their compounds, so one that has been made can seem unstable, most of all where that element is among its competing phases.", "r²SCAN can give a metal moments that are too large, or that the real one lacks, and can choose the wrong order."], "structure": {"cell": {"a": 4.302, "c": 6.131}, "sites": [["Ti", "2g", 0, 0.5, 0.2419], ["Cr", "1a", 0, 0, 0], ["Ir", "1b", 0.5, 0.5, 0], ["Ir", "1d", 0, 0, 0.5], ["Pd", "1c", 0.5, 0.5, 0.5], ["Al", "2g", 0, 0.5, 0.7496]], "relaxed_in": "r²SCAN", "starting_structure": "a calculated one from the Open Quantum Materials Database"}, "values": {"sites": {"Ir1": {"isomer_shift_mm_per_s": 1.01, "quadrupole_splitting_mm_per_s": 2.06, "Vzz_1e21_V_per_m2": 13.4, "asymmetry": 0, "Vzz_axis": "along c", "contact_hyperfine_field_T": null}, "Ir2": {"isomer_shift_mm_per_s": 0.75, "quadrupole_splitting_mm_per_s": -1.6, "Vzz_1e21_V_per_m2": -10.3, "asymmetry": 0, "Vzz_axis": "along c", "contact_hyperfine_field_T": null}}, "mean_isomer_shift_mm_per_s": 0.88}, "ground_state": {"method": "r²SCAN", "program": "dft", "energy_above_hull_meV_per_atom": 8, "magnetic_order": "ferromagnetic"}, "notes_on_the_results": {"notes": ["The parameters are for atoms at rest. Velocities are for the γ ray of 73 keV. The splitting has the sign of eQVzz, for the ground level's tabulated quadrupole moment Q of +751 mb (Stone, IAEA, INDC(NDS)-0833, 2021). A site's number counts its element's sites in the structure's order.", "At Ir1 the calculation gives a contact hyperfine field of −28.1 T, counted as positive along the crystal's net spin moment.", "At Ir2 the calculation gives a contact hyperfine field of −15.7 T, counted as positive along the crystal's net spin moment.", "By Löwdin's projections in the DFT code, Ir1's d orbitals hold 8.03 electrons, and dxy + dx²−y² − (dxz + dyz)/2 − dz² is −0.08, with z along the axis of Vzz; Ir2's d orbitals hold 8.09 electrons, and dxy + dx²−y² − (dxz + dyz)/2 − dz² is +0.08, with z along the axis of Vzz. These counts move charge from anions to cations, so they compare only between sites with like neighbours, and to about 0.03 electron. A positive imbalance makes Vzz more positive, but uneven p orbitals, which aren't counted, often outweigh it.", "The isomer shift is against Ir metal, from the density at the nucleus by a straight line that is fitted to the measured shifts of 7 sites. So few sites make the known error itself unsure, and five of them are complex ions, which we calculated in salts of our own choice."]}, "run_times": {"this_property": ["r²SCAN single point with electric field gradients (8 atoms, 3,528 k-points, spin-polarised): 4.5 min on 4 vCPUs (Intel Xeon).", "r²SCAN single point with electric field gradients on a coarser k-mesh as a check (8 atoms, 1,694 k-points, spin-polarised): 3.8 min on 4 vCPUs (Intel Xeon).", "r²SCAN single point (8 atoms, 784 k-points, spin-polarised): 2.0 min on 4 vCPUs (AMD EPYC).", "Together these used 41 vCPU-minutes."]}}